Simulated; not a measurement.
{"formula": "Ag3TeS3", "space_group": "P2_1/m", "property": "optical response and colour of a metal", "method": {"name": "r²SCAN", "program": "dft", "known_error": "In our tests on 21 metals, its reflectance near 633 nm missed the measured one by 4 percentage points in the median, but by 19 to 28 in copper, TiN and AuAl₂, and in an earlier test by 38 in VN."}, "notes": ["The spectrum is that of independent particles, without local fields or spin–orbit coupling. The free electrons' damping isn't calculated, but taken as 0.1 eV. The transitions between bands are smeared by 0.1 eV, and their lifetimes, which would smooth peaks and dips, are left out.", "A reflectance is a flat surface's at normal incidence, and the colour is that of its mirror reflection in daylight. They and ε are means over polarisations. The film is free-standing and has that mean ε, and the sunlight is AM1.5G. The sphere is far smaller than the wavelength, and a value for a range is a mean over photon energy. The dip is the lowest clear local minimum from 390 to 750 nm, and its place is only rough.", "The lowest plasmon is taken as the first energy at which ε₁ rises through zero with an ε₂ under 2, or under 5 if that zero is sharp. The strongest peak of energy loss can lie far higher. Over 8 eV ε₁ often grazes zero, so the plasmon can be many eV wide, and another zero could have counted. Its energy hasn't been tested against measurement."], "caution": "Some of these results are doubtful; see the notes after them.", "values": {"unscreened_plasma_energy_of_free_electrons_eV": 2.29, "least_unscreened_plasma_energy_over_polarisations_eV": 0.57, "polarisation_of_plasmon_and_onset": "in the direction in which the crystal conducts best", "lowest_plasmon_eV": 17.28, "interband_onset_eV": null, "reflectance_percent": {"450 nm": 33, "550 nm": 36, "633 nm": 30, "650 nm": 28}, "permittivity_at_633_nm": {"ε1": 9.9, "ε2": 7.4}, "dip_in_reflectance": {"wavelength_nm": 670, "reflectance_percent": 28}, "interband_ε2": {"0.5 eV": 5.1, "0.75 eV": 5.7, "1 eV": 7.1, "1.25 eV": 6.4, "1.5 eV": 6.8, "2 eV": 8.2, "3 eV": 7.5, "5 eV": 5.7}, "colour_CIELAB": {"L*": 65, "a*": -5, "b*": 1, "C*": 5}, "sunlight_absorbed_by_an_opaque_piece_percent": 62, "daylight_through_a_10_nm_film_percent": 41, "width_of_hyperbolic_range_eV": 1.07, "absorption_of_a_small_sphere_in_water_um2_per_um3": {"400 to 700 nm": 13, "700 to 1350 nm": 10}, "mean_interband_ε2_from_800_to_2500_nm": 6.4}, "structure": {"cell": {"a": 8.118, "b": 4.85, "c": 8.375, "beta": 97.95}, "sites": [["Ag", "2e", 0.0534, 0.25, 0.1748], ["Ag", "2e", 0.1488, 0.25, 0.6069], ["Ag", "2e", 0.6688, 0.25, 0.1023], ["Te", "2e", 0.6152, 0.25, 0.6361], ["S", "2e", 0.3988, 0.25, 0.8183], ["S", "2e", 0.8446, 0.25, 0.8654], ["S", "2e", 0.8841, 0.25, 0.4142]], "relaxed_in": "r²SCAN", "starting_structure": "a calculated one from the Alexandria database"}, "ground_state": {"method": "r²SCAN", "program": "dft", "energy_above_hull_meV_per_atom": 87, "magnetic_order": "none"}, "notes_on_the_results": {"notes": ["The free electrons' plasma energy is 2.29 eV (3.8 along b, 1.0 at 31° from c and 0.6 at 23° from a). The plasmon is given for light polarised in the direction in which the crystal conducts best. That polarisation's ε₁ first rises through zero at 1.55 eV, but with an ε₂ of 2.2 that is too damped to count as a plasmon. With such a loss a zero counts only if its width is under a fifth of its energy, and this one's width is 0.51 eV. The lowest zero that is sharp, or has little loss, is the plasmon at 17.28 eV.", "Up to 8 eV, the mean ε₂ of the transitions between bands has local peaks of 11 at 2.2 eV and 6.5 at 5.5 eV. For light polarised in the direction in which the crystal conducts best, the ε₂ of the transitions between bands is already over 1 at 0.3 eV, the lowest energy that is looked at, so no onset is given. A clear window, in which it stays under 1 just above the plasmon, is looked for only where the plasmon lies under 5 eV.", "At 633 nm, by axis, ε is 2.7 + 1.7i along b, 12 + 7.0i at 18° from a and 15 + 13i at 26° from c. Depending on the polarisation, the reflectance runs from 10 to 45%, a contrast of 35 points.", "Between 0.5 and 5 eV, a small sphere of it in water absorbs with its most prominent peak at 1.31 eV, where its cross-section for each volume is 22 μm² per μm³ and ε is −3.2 + 2.3i for the polarisation that absorbs most. By 5 eV that cross-section has risen further, to 39. The sphere's plasmon needs ε₁ near −3.5 and a small ε₂.", "From 0.3 eV, the lowest energy that is looked at, to 1.37 eV the crystal is hyperbolic: ε₁ is negative for one polarisation and positive for another, and in both larger in size than ε₂. The loss matters least at 0.50 eV, where ε is −50 + 17i along b and 10 + 1.5i at 31° from c. Its upper end is set by the negative ε₁, and just beyond it ε is −2.1 + 2.2i along b.", "r²SCAN puts the filled d bands of Ag too high, so any transitions from them begin too low, in a true metal by some tenths of an eV. Its free electrons move almost only along one direction. Such a metal often opens a gap by a Peierls distortion, which needs a larger cell or less symmetry than the relaxation allows."]}, "run_times": {"this_property": ["r²SCAN single point with independent-particle optics (14 atoms, 192 k-points, 96-point k-mesh for the optics, 184 bands, k·p interpolation between the k-points): 53 s on 16 vCPUs (AMD EPYC)."]}}